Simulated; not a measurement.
{"formula": "Mg2C", "space_group": "Fm-3m", "property": "lattice thermal conductivity", "of": {"temperature_K": 600}, "method": {"name": "the phonons' Boltzmann equation with three-phonon, four-phonon and isotope scattering, and wave-like tunnelling between branches, on forces from r²SCAN", "program": "The DFT code, phono3py 4.13 and FourPhonon 1.3, with our own scripts for the force constants", "known_error": "In our test of r²SCAN near 300 K on 7 crystals with such strongly damped phonons, it was typically a factor of 1.4 from the measured value, and mostly too low."}, "notes": ["The conductivity is a mean over directions, for the perfect lattice as it is at 0 K, whether or not that survives to this temperature.", "The force constants were fitted to the forces in 70 randomly displaced supercells, with Born charges found by perturbation theory with r²SCAN.", "The strongest bonds set the cubic forces' share, which says little of a loosely held atom.", "The carriers' medians are weighted by the heat that each mode carries, and that of the free path needn't be the product of the other two. These medians follow whichever modes still carry the heat, so more scattering can raise them.", "Branches are counted from the lowest at each wavevector.", "The phonons' mesh has 4,913 wavevectors, and a listed mode's share of the heat is that of all its equivalent wavevectors together. The modes nearest Γ also stand for the longer waves that the mesh misses, so their shares, and those of the lowest frequencies, depend on the mesh. The four-phonon rates are sampled at random, so the lifetime and share of a mode that is scattered mostly that way can be far off.", "Tunnelling between branches is in the conductivity, and is left out of the shares of the heat and of the medians. Tunnelling isn't calculated again for any figure in grains, with one isotope or without four-phonon scattering.", "The grains' walls are taken to scatter every phonon.", "Wavevectors q are in the reciprocal axes of the conventional cell.", "The remaining notes are on the crystal's structure and ground state.", "The gap in r²SCAN is typically 20 to 30% too narrow, by our tests."], "caution": "Some of these results are doubtful; see the notes after them.", "structure": {"cell": {"a": 5.422}, "sites": [["Mg", "8c", 0.25, 0.25, 0.25], ["C", "4a", 0, 0, 0]], "relaxed_in": "r²SCAN", "starting_structure": "a calculated one from the Materials Cloud three-dimensional crystals database, as copied in the data set Massive Atomic Diversity"}, "values": {"conductivity_W_per_m_K": 14, "isotopically_pure_conductivity_W_per_m_K": 15, "conductivity_in_100_nm_grains_W_per_m_K": 12, "lattice_thermal_diffusivity_mm2_per_s": 4.9, "isochoric_heat_capacity_MJ_per_m3_K": 2.93, "heat_carriers": {"median_free_path_nm": 7.6, "median_speed_km_per_s": 6.8, "median_lifetime_ps": 1.1, "percent_of_heat_capacity_that_carries_half_the_heat": 4.0}, "frequency_below_which_heat_is_carried_cm-1": {"50%": 179, "90%": 349}, "percent_of_heat_by_frequency_cm-1": {"0 to 50": 5, "50 to 100": 12, "100 to 150": 17, "150 to 200": 27, "200 to 250": 16, "250 to 300": 7, "300 to 350": 6, "350 to 400": 6, "over 400": 4}, "percent_of_heat_by_branch": {"1": 19, "2": 36, "3": 28, "4": 8, "5": 4, "6": 2, "7 to 9": 2}, "modes_that_carry_the_most_heat": [{"branch": 3, "at": "q = (3/17, 1/17, 1/17)", "equivalent_wavevectors": 24, "frequency_cm-1": 120, "speed_km_per_s": 10, "lifetime_ps": 6.2, "percent_of_heat": 3.1}, {"branch": 2, "at": "q = (2/17, 2/17, 0)", "equivalent_wavevectors": 12, "frequency_cm-1": 79, "speed_km_per_s": 7.6, "lifetime_ps": 18, "percent_of_heat": 2.8}, {"branch": 2, "at": "q = (3/17, 3/17, 1/17)", "equivalent_wavevectors": 24, "frequency_cm-1": 119, "speed_km_per_s": 7.3, "lifetime_ps": 11, "percent_of_heat": 2.5}, {"branch": 3, "at": "q = (2/17, 0, 0)", "equivalent_wavevectors": 6, "frequency_cm-1": 79, "speed_km_per_s": 11, "lifetime_ps": 13, "percent_of_heat": 2.4}, {"branch": 1, "at": "q = (1/17, 1/17, 1/17)", "equivalent_wavevectors": 8, "frequency_cm-1": 43, "speed_km_per_s": 6.8, "lifetime_ps": 18, "percent_of_heat": 1.9}, {"branch": 2, "at": "q = (1/17, 1/17, 1/17)", "equivalent_wavevectors": 8, "frequency_cm-1": 43, "speed_km_per_s": 6.8, "lifetime_ps": 18, "percent_of_heat": 1.9}, {"branch": 3, "at": "q = (5/17, 3/17, 1/17)", "equivalent_wavevectors": 48, "frequency_cm-1": 198, "speed_km_per_s": 9.3, "lifetime_ps": 2.2, "percent_of_heat": 1.6}, {"branch": 3, "at": "q = (5/17, 1/17, 1/17)", "equivalent_wavevectors": 24, "frequency_cm-1": 193, "speed_km_per_s": 9.8, "lifetime_ps": 3.6, "percent_of_heat": 1.4}], "heat_capacity_weighted_anharmonic_linewidth_percent_of_frequency": 6.2, "cubic_forces_at_classical_thermal_displacements_percent_of_harmonic": 21, "four_phonon_percent_of_heat_carrying_phonons_scattering": 17, "tunnelling_percent_of_conductivity": 7}, "ground_state": {"method": "r²SCAN", "program": "dft", "energy_above_hull_meV_per_atom": 161, "magnetic_order": "none"}, "notes_on_the_results": {"notes": ["The conductivity would be 20% higher without four-phonon scattering, and unchanged in the relaxation-time approximation.", "Our own correction for the longest sound waves, which phono3py's mesh samples poorly, gives 5% of the conductivity.", "At 600 K its phonons are strongly damped. Heat then also shifts their frequencies, which is left out, and can change the value by a third or more.", "A separate calculation of its harmonic spectrum, by frozen waves, found no imaginary mode at its own wavevectors."]}, "run_times": {"this_property": ["Drawing of randomly displaced supercells: 1 s on 4 vCPUs (Intel Xeon).", "r²SCAN single point, 74 runs: from 5 s (18 atoms, 3×3×3 k-mesh) to 34 s (30 atoms, 36 k-points) on 4 vCPUs, summing to 14 min.", "r²SCAN DFPT permittivity and Born charges with their ground state (3 atoms, 7×7×7 k-mesh, 7×7×7 k-mesh for the density and further k-points of its own for the field's response): 6 s on 4 vCPUs (Intel Xeon 6975P-C).", "phono3py and FourPhonon, phonon Boltzmann transport with three-phonon scattering and randomly sampled four-phonon processes, after a fit of force constants to given forces (3 atoms, 4,913 three-phonon q-points): 86 s on 16 vCPUs (AMD EPYC).", "Together these used 81 vCPU-minutes."]}}